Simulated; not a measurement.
{"formula": "GdCoSi", "space_group": "P4/nmm", "property": "a calculation that gave no result", "of": {"calculation": "the vibrations' shifts with pressure"}, "method": {"name": "the vibrations' shifts with pressure, for the crystal as relaxed in r²SCAN", "program": "dft"}, "notes": ["The remaining notes are on the crystal's structure and ground state.", "r²SCAN can choose the wrong magnetic order in a metal."], "structure": {"origin_choice": 2, "cell": {"a": 3.897, "c": 6.926}, "sites": [["Gd", "2c", 0.25, 0.25, 0.3276], ["Co", "2a", 0.75, 0.25, 0], ["Si", "2c", 0.25, 0.25, 0.8231]], "relaxed_in": "r²SCAN", "starting_structure": "a calculated one from the Materials Project"}, "ground_state": {"method": "r²SCAN", "program": "dft", "energy_above_hull_meV_per_atom": 0, "magnetic_order": "antiferromagnetic"}, "notes_on_the_results": {"notes": ["The force constants of the relaxed, squeezed and stretched cells couldn't all be had. The electrons, or their response, did not reach self-consistency."]}, "run_times": {"this_calculation": ["r²SCAN relaxation in a fixed cell, 7 runs (12 atoms, 486 k-points, spin-polarised): from 39 s (4 steps) to 2.0 min (5 steps) on 16 vCPUs (AMD EPYC), summing to 7.5 min.", "r²SCAN finite-difference Γ-point phonons with their ground state, 2 runs (12 atoms, 486 k-points, spin-polarised): 8.5 to 10 min each on 16 vCPUs (AMD EPYC).", "r²SCAN finite-difference Γ-point phonons with their ground state, with its SCF unconverged, 2 runs (12 atoms, 486 k-points, spin-polarised): 17 to 25 min each on 16 vCPUs (AMD EPYC).", "Together these used 18 vCPU-hours."]}}